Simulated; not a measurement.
{"formula": "Rb2PdF6", "space_group": "Fm-3m", "property": "Bader charges", "method": {"name": "r²SCAN, with Bader's analysis of the density", "program": "our DFT code", "known_error": "In our tests on over 100 crystals, our DFT code's and VASP's mean charges of an element differed by 0.01 e in the median, and by about 0.3 e at most, in perchlorates, where our DFT code's match a calculation with all the electrons."}, "notes": ["A Bader charge is not an oxidation state: in a salt it's usually smaller, and in an alloy it also counts how the atoms share the space.", "Our own script averages the atoms' charges, and gives any maximum of the density on a bond between two like atoms of a non-metal or metalloid to those atoms.", "The remaining notes are on the crystal's structure and ground state.", "In our tests on compounds of Rh, Ir, Pd, Pt or Au with oxygen or a halogen, the gap in r²SCAN was typically 30 to 50% narrower than HSE06's, which may itself be too wide."], "structure": {"cell": {"a": 8.538}, "sites": [["Rb", "8c", 0.25, 0.25, 0.25], ["Pd", "4a", 0, 0, 0], ["F", "24e", 0.2246, 0, 0]], "relaxed_in": "r²SCAN", "starting_structure": "a calculated one from the Materials Project"}, "values": {"mean_charges_e": {"Rb": 0.92, "Pd": 1.85, "F": -0.62}, "mean_basin_volumes_Å3": {"Rb": 24.8, "Pd": 10.1, "F": 15.5}}, "ground_state": {"method": "r²SCAN", "program": "our DFT code", "energy_above_hull_meV_per_atom": 0, "magnetic_order": "none"}, "run_times": {"this_property": ["Our DFT code, r²SCAN single point with Bader charges (9 atoms, 6×6×6 k-mesh): 5 s on 4 vCPUs (AMD EPYC)."]}}